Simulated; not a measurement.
{"formula": "K3Bi2ScSe6", "space_group": "C2/m", "property": "refractive index and optical absorption", "method": {"name": "r²SCAN+rVV10 by independent particles, moved to HSE06's gap, without excitons, local fields, phonons or spin–orbit coupling", "program": "dft", "known_error": "In our tests on 54 crystals with direct gaps over 1.2 eV, it missed the refractive index measured below the gap by 3% on average, while Abbe numbers were about a quarter too high, and absorption near the edge was often only half the measured."}, "notes": ["If p, d or f levels of Bi form a band edge, spin–orbit coupling mixes them, which can brighten a weak or forbidden transition, though not one that parity forbids.", "The onsets share the error of HSE06's gap. In our tests on 56 compounds of Tl, Pb or Bi, HSE06 without spin–orbit coupling missed the measured gap by 0.5 eV on average, and was usually too wide.", "Coordinates of k are in the reciprocal axes of the conventional cell.", "The remaining notes are on the crystal's structure and ground state.", "Without spin–orbit coupling, the gap in r²SCAN+rVV10 of a compound of Pb, Bi or Po can be far wider than the real one, as it is in PbTe and Bi₂Te₃.", "With spin–orbit coupling a gap in r²SCAN+rVV10 is usually too narrow, so it needn't be nearer the real one than the gap without."], "caution": "Some of these results are doubtful; see the notes after them.", "structure": {"cell": {"a": 7.243, "b": 12.543, "c": 7.923, "beta": 107.78}, "sites": [["K", "2a", 0, 0, 0], ["K", "4g", 0, 0.327, 0], ["Bi", "4h", 0, 0.1658, 0.5], ["Sc", "2d", 0, 0.5, 0.5], ["Se", "4i", 0.2561, 0, 0.7095], ["Se", "8j", 0.226, 0.3429, 0.7071]], "relaxed_in": "r²SCAN+rVV10", "starting_structure": "a calculated one from the Alexandria database"}, "values": {"refractive_index_at_long_wavelengths": 2.8, "electronic_permittivity": 7.86, "refractive_index_at_589_nm": 3.23, "refractive_index_at_589_nm_by_polarisation": {"perpendicular to the ab plane": 2.79, "along a": 3.43, "along b": 3.43}, "birefringence_at_long_wavelengths": 0.357, "birefringence_at_589_nm": 0.639, "abbe_number": null, "onset_of_direct_absorption_at_1_per_μm_eV": 2.75, "onset_above_band_gap_eV": 0.47, "onset_of_direct_absorption_at_10_per_μm_eV": 2.79, "direct_absorption_at_589_nm_per_μm": 0, "efficiency_of_an_ideal_solar_cell_0.5_μm_thick_by_direct_absorption_percent": 6.7}, "ground_state": {"method": "r²SCAN+rVV10", "program": "dft", "energy_above_hull_meV_per_atom": 5, "magnetic_order": "none"}, "notes_on_the_results": {"notes": ["Every transition is moved up by 0.27 eV, which makes the least direct gap 2.38 eV, as in HSE06. The band gap in HSE06 is 2.28 eV, and without phonons nothing is absorbed between the two.", "The transition across r²SCAN+rVV10's least direct gap, at the zone-boundary point k = (0, 0, 0.5), is forbidden or nearly so: its Kane energy 2|p|²/m is under 0.01 eV. The first transition at that point whose mean Kane energy is 1 eV or more lies 0.73 eV higher.", "Direct absorption that is under 1 per μm, but can still matter in a thick piece, begins at the least direct gap of 2.38 eV.", "The polarisations' onsets lie close together: their spread, from where one reaches 1 per μm to where all do, is 0.06 eV.", "Up to 9 eV, the mean ε₂, smoothed by 0.1 eV, has peaks of 11 at 3.0 eV, 15 at 4.0 eV, 13 at 5.2 eV and 3.6 at 7.8 eV.", "The mean index rises by 0.5860 from 656 to 486 nm, for an Abbe number of 3.8, which doesn't count, since the crystal absorbs at or near those wavelengths.", "Sunlight (AM1.5G) offers 9.2 mA/cm² above the band gap of 2.28 eV, of which a film 500 nm thick on a mirror, with no reflection at its front, absorbs 3.7 by direct transitions. With only the radiative loss of a perfect absorber with that gap, a film's efficiency would be 6.7%.", "Spin–orbit coupling, which is left out, narrows the least direct gap by 0.56 eV, and may move the onsets by as much. The absorption at 589 nm could then be much stronger. A solar cell's efficiency could be far from this one."]}, "run_times": {"this_property": ["HSE06 single point with band energies (12 atoms, 30 k-points, bands at 5 k-points): 33 s on 16 vCPUs (Intel Xeon).", "r²SCAN+rVV10 single point with independent-particle optics (12 atoms, 60 k-points, 30-point k-mesh for the optics, 148 bands, k·p interpolation between the k-points): 1.7 min on 4 vCPUs (Intel Xeon).", "r²SCAN+rVV10 single point with independent-particle optics (12 atoms, 60 k-points, 1 k-point for the optics, 28 empty bands): 47 s on 4 vCPUs (Intel Xeon).", "Together these used 19 vCPU-minutes."]}}